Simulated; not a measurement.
{"formula": "Ag3SbCl2F6", "space_group": "C2/m", "property": "effective masses", "method": {"name": "r²SCAN without spin–orbit coupling or phonons, as the bare bands' conductivity masses, averaged over each edge's carriers at 300 K", "program": "The DFT code and BoltzTraP2 26.3.1", "known_error": "In our tests against HSE06 with spin–orbit coupling, r²SCAN's mean masses were 8% off for the electrons of 12 semiconductors and 13% off for the holes of nine, which were mostly too light."}, "notes": ["A carrier's mass is the harmonic mean over directions.", "The distance to the next band is the least at one k-point, among the states within 0.1 eV of the edge.", "Spin–orbit coupling on its heavy atoms can change the masses markedly.", "The remaining notes are on the crystal's structure and ground state.", "r²SCAN puts Cu's and Ag's filled d levels too high, so such a compound's gap is typically 1 to 2 eV too narrow, and can close."], "structure": {"cell": {"a": 13.509, "b": 6.952, "c": 4.694, "beta": 93.95}, "sites": [["Ag", "2a", 0, 0, 0], ["Ag", "4f", 0.25, 0.25, 0.5], ["Sb", "2d", 0, 0.5, 0.5], ["Cl", "4i", 0.1814, 0, 0.1702], ["F", "4i", 0.3912, 0, 0.7342], ["F", "8j", 0.0643, 0.3042, 0.7266]], "relaxed_in": "r²SCAN", "starting_structure": "a calculated one from the Alexandria database"}, "values": {"electron_mass_mₑ": 0.53, "electron_masses_by_direction_mₑ": {"at 21° from [101]": 0.44, "along b": 0.52, "at 31° from [10−1]": 0.69}, "electron_density_of_states_mass_mₑ": 0.54, "effective_density_of_conduction_states_at_300_K_per_cm3": 9.8e+18, "conduction_bottom_at": "Γ", "distance_to_the_next_conduction_band_eV": 2.42, "hole_mass_mₑ": 1.9, "hole_masses_by_direction_mₑ": {"at 26° from [101]": 1.4, "along b": 1.9, "at 25° from [10−1]": 3.1}, "hole_density_of_states_mass_mₑ": 2.2, "effective_density_of_valence_states_at_300_K_per_cm3": 8.4e+19, "valence_top_at": "Γ", "distance_to_the_next_valence_band_eV": 0.1}, "ground_state": {"method": "r²SCAN", "program": "dft", "energy_above_hull_meV_per_atom": 11, "magnetic_order": "none"}, "run_times": {"this_property": ["r²SCAN single point with band energies, 2 runs (12 atoms, 48 k-points): 17 s (bands at 70 k-points) and 27 s (bands at 46 k-points) on 4 vCPUs (Intel Xeon).", "r²SCAN single point with band energies, 4 runs (12 atoms, 48 k-points): from 11 s (bands at 280 k-points) to 22 s (bands at 264 k-points) on 16 vCPUs (Intel Xeon), summing to 66 s.", "BoltzTraP2, band interpolation and Boltzmann transport (12 atoms, 4 bands, 636 irreducible k-points): 26 s on 4 vCPUs (AMD EPYC).", "Together these used 22 vCPU-minutes."]}}